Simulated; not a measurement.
{"formula": "FeCo2AlC", "space_group": "P4/mmm", "property": "plasma frequency and Fermi velocity", "method": {"name": "r²SCAN", "program": "The DFT code and BoltzTraP2 26.3.1", "known_error": "In our tests on 28 metals, its plasma frequencies missed the measured ones by 13% in the median and were mostly too high, most of all in the magnets Fe and FeSn, at 1.7 and 2.6 times the measured."}, "notes": ["BoltzTraP2 interpolated the bands from 325 irreducible k-points. The sums over the Fermi surface are at 300 K, without spin–orbit coupling, averaged over magnetic domains. The plasma frequency is Drude's, unscreened. All electrons are taken to have one mean free path λ, which isn't calculated. Correlations that make electrons heavier are left out.", "These are the figures of the magnetic order that is given, and can change much with that order.", "The remaining notes are on the crystal's structure and ground state.", "r²SCAN puts the magnetic metals Cr, Fe and Co too low in energy beside many of their compounds, so one that has been made can seem unstable, most of all where that element is among its competing phases.", "r²SCAN can give a metal moments that are too large, or that the real one lacks, and can choose the wrong order."], "caution": "The crystal's structure or ground state is in some doubt; see the notes after the results.", "values": {"plasma_frequency_eV": 2.63, "rms_fermi_velocity_1e5_m_per_s": 2.94, "resistivity_times_mean_free_path_1e-16_ohm_m2": 21.0, "lowest_plasma_frequency_eV": 2.08, "highest_plasma_frequency_eV": 3.49, "resistivity_times_mean_free_path_along_best_axis_1e-16_ohm_m2": 12.0, "resistivity_times_mean_free_path_along_worst_axis_1e-16_ohm_m2": 33.7}, "structure": {"cell": {"a": 3.708, "c": 3.765}, "sites": [["Fe", "1a", 0, 0, 0], ["Co", "2e", 0, 0.5, 0.5], ["Al", "1c", 0.5, 0.5, 0], ["C", "1b", 0, 0, 0.5]], "relaxed_in": "r²SCAN", "starting_structure": "a calculated one from the Alexandria database"}, "ground_state": {"method": "r²SCAN", "program": "dft", "energy_above_hull_meV_per_atom": 256, "magnetic_order": "antiferromagnetic"}, "notes_on_the_results": {"notes": ["The plasma frequency is 2.08 eV in the ab plane and 3.49 along c, with a root mean square of 2.63. On their own k-mesh, these sums have 0.32 states per eV and atom at the Fermi level.", "The resistivity times λ is 33.7 × 10⁻¹⁶ Ω m² in the ab plane and 12.0 along c, with a harmonic mean of 21.0.", "The remaining notes are on the crystal's structure and ground state.", "In its magnetic order, a distortion strains the crystal by up to 0.7% and shifts atoms by up to 0.02 Å, which is averaged out in the structure that is given."]}, "run_times": {"this_property": ["r²SCAN single point with band energies, 3 runs (10 atoms, 1,000 k-points, spin-polarised): from 17 s (bands at 132 k-points) to 86 s (bands at 320 k-points) on 16 vCPUs, summing to 2.3 min.", "BoltzTraP2, band interpolation and Boltzmann transport, 2 runs (10 atoms): 7 s (8 bands, 132 irreducible k-points) and 8 s (10 bands, 325 irreducible k-points) on 4 vCPUs (AMD EPYC).", "Together these used 38 vCPU-minutes."]}}